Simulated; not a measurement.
{"material": "amorphous In₁₃S₆₆Te₂₁", "family": "selector and phase-change alloys", "design": {"base": "S", "second": "Te", "second_percent": 21, "third": "In", "third_percent": 13, "fourth": null, "fourth_percent": 0}, "nominal_atomic_percent": {"In": 13.0, "S": 66.0, "Te": 21.0}, "method": "One cell of this glass, which learned potentials quenched from the melt and DFT then relaxed. One cell's values scatter about the glass's. The melts were cooled under a load, which was chosen to bring six trial glasses near their measured densities. So fast a quench leaves more disorder than a real glass has, and the composition may really crystallise or unmix. VASP then calculated the cells in r²SCAN+rVV10 at one k-point, without spin. A cell counts as relaxed if no force is over 0.15 eV/Å. A learned potential proposes how the ions follow a strain or a field, and directions in which it slides are pinned. That can leave one cell's modulus a fifth too high. The moduli are Voigt's averages, an upper bound. Neighbours are counted within 0.4 Å of the sum of their covalent radii but not across four-membered rings, and their means are over the atoms. The mean bond length averages each kind of bond's median. The formation energy is from the elements' crystals and molecules, whose runs had their own cutoff and k-meshes, with no correction. The electrons' responses are plain r²SCAN's. The spectrum is of independent electrons on a finer mesh, with the empty bands raised by HSE06's shift. Tauc's line is fitted where α is 100,000 to 400,000 per cm. The index is at 1550 nm, from that spectrum alone. The index leaves out the defects' absorption, below the Tauc gap or under 0.25 eV in r²SCAN. A nearly gapless cell's index can be a fifth from the others'.", "check_against_measurements": {"summary": "Against measurements on chalcogenide films and glasses, this method's mean error, and its root-mean-square error in a change, were: density 3% low and 4% (32 cases, and 1 with no value); Young's modulus 14% low and 20% (32 cases); index 7% high and 11% (18 cases); dielectric constant κ 4% high and 24% (8 cases, and 2 with no value); Tauc gap 22% low and 29% (27 cases). Over amorphous materials of all sorts, they were 1% high and 2% for 50 bond lengths, and 1% high and 13% for 53 coordination numbers. Between like materials the Tauc gap did no better than predicting no change. There were too few cases to judge dielectric constant κ. No formation energy or thermal conductivity was compared.", "properties": {"density": {"bar": "met", "least_change_taken_as_resolved": "10%"}, "Young's modulus": {"bar": "missed, with an error in a change of 20%, against a bar of 13% and 44% for predicting no change", "least_change_taken_as_resolved": "22%"}, "refractive index": {"bar": "missed, with an error in a change of 11%, against a bar of 3.5% and 22% for predicting no change", "least_change_taken_as_resolved": "13%"}, "mean bond length": {"bar": "missed, with an error in a change of 2.7% among films, against a bar of 2% and 22% for predicting no change", "least_change_taken_as_resolved": "4%"}, "mean coordination number": {"bar": "missed, with an error in a change of 13% (15% among films), against a bar of 10% and 69% for predicting no change", "least_change_taken_as_resolved": "17%"}}, "failed": {"Tauc gap, between like materials": "an error in a change of 29%, against a bar of 9% and 24% for predicting no change"}}, "atoms_in_the_cell": {"In": 14, "S": 67, "Te": 21}, "density_g_per_cm3": 3.845, "youngs_modulus_gpa": 19.928, "mean_coordination": 2.647, "mean_bond_length_angstrom": 2.461, "formation_energy_ev_per_atom": -0.115, "bulk_modulus_gpa": 16.72, "shear_modulus_gpa": 7.657, "failures": [], "structure_from_the_learned_potential": {"cubic_cell_side_angstrom": 13.975, "positions_angstrom": {"In": [[7.374, 12.986, 6.626], [4.443, 1.86, 6.976], [1.498, 6.679, 3.658], [8.187, 7.774, 3.975], [6.067, 5.005, 5.462], [6.118, 9.809, 9.586], [11.922, 8.367, 4.217], [7.757, 2.88, 7.859], [6.95, 1.721, 4.214], [4.884, 7.559, 2.908], [9.974, 5.758, 7.117], [6.856, 6.281, 9.109], [5.142, 8.745, 6.242], [1.726, 10.277, 4.115]], "S": [[11.337, 7.753, 7.818], [7.719, 2.136, 1.918], [6.825, 5.813, 3.147], [11.647, 0.973, 5.668], [0.454, 5.049, 5.432], [6.453, 0.8, 8.125], [9.665, 12.226, 2.217], [5.932, 12.363, 0.193], [9.808, 9.584, 5.027], [10.463, 6.252, 4.591], [2.829, 4.691, 2.611], [10.036, 11.744, 11.992], [13.792, 5.834, 8.796], [3.454, 4.028, 13.429], [10.306, 0.658, 4.225], [3.982, 6.687, 5.199], [9.122, 0.79, 10.759], [13.758, 2.568, 2.861], [13.208, 12.759, 2.804], [9.43, 7.792, 1.687], [11.702, 3.863, 7.132], [10.221, 12.512, 4.092], [4.75, 10.944, 0.966], [5.199, 6.941, 0.499], [2.27, 6.834, 12.02], [6.526, 10.714, 7.344], [6.755, 13.3, 4.341], [12.623, 4.166, 8.93], [13.819, 6.304, 1.711], [4.764, 2.887, 4.727], [4.55, 1.117, 1.626], [10.552, 13.766, 11.778], [13.332, 11.038, 3.933], [2.766, 3.469, 11.638], [2.978, 10.279, 6.399], [11.38, 7.017, 11.11], [13.302, 4.311, 12.063], [13.124, 1.542, 13.723], [6.755, 11.687, 12.399], [11.256, 10.807, 10.63], [2.632, 0.99, 1.123], [8.859, 4.682, 9.166], [8.084, 6.071, 12.579], [13.674, 11.446, 7.675], [6.198, 9.413, 4.002], [2.398, 10.394, 9.984], [5.074, 11.286, 11.262], [4.835, 7.873, 8.697], [0.855, 1.076, 7.848], [6.337, 5.793, 11.565], [2.457, 13.612, 13.473], [12.431, 7.885, 12.674], [8.235, 8.652, 10.197], [3.643, 13.482, 6.52], [6.235, 2.556, 10.891], [7.575, 6.87, 6.599], [2.581, 8.657, 2.447], [9.62, 12.805, 7.676], [2.256, 13.527, 5.026], [2.999, 12.373, 3.528], [13.199, 2.289, 11.836], [2.481, 1.728, 8.927], [8.276, 3.423, 5.516], [0.153, 8.247, 5.251], [13.124, 11.202, 11.361], [11.21, 8.785, 1.87], [5.404, 4.24, 7.944]], "Te": [[4.019, 8.291, 12.94], [3.406, 5.46, 10.311], [0.33, 8.937, 11.474], [10.817, 1.814, 0.642], [5.818, 3.194, 0.77], [11.872, 12.275, 0.911], [0.026, 13.114, 9.275], [10.663, 4.52, 1.207], [1.415, 9.498, 8.102], [1.064, 2.756, 4.818], [7.837, 2.107, 12.614], [8.36, 8.491, 12.653], [10.461, 1.072, 7.882], [1.862, 5.288, 7.621], [10.852, 4.837, 11.961], [1.056, 4.368, 1.115], [11.617, 4.198, 3.804], [9.722, 9.43, 7.452], [2.351, 11.319, 0.175], [3.607, 13.568, 9.787], [4.798, 0.843, 11.873]]}}, "structure_relaxed_by_dft": {"cubic_cell_side_angstrom": 14.06, "positions_angstrom": {"In": [[7.363, 13.046, 6.653], [4.461, 1.91, 7.098], [1.546, 6.667, 3.705], [8.243, 7.761, 4.053], [6.131, 5.044, 5.602], [6.171, 9.863, 9.579], [12.018, 8.668, 4.069], [7.816, 2.852, 8.045], [6.996, 1.794, 4.323], [4.923, 7.528, 2.993], [9.985, 5.751, 7.224], [6.874, 6.339, 9.216], [5.189, 8.771, 6.297], [1.663, 10.208, 4.241]], "S": [[11.495, 7.7, 7.841], [7.755, 2.099, 1.967], [6.883, 5.785, 3.253], [11.58, 0.996, 5.623], [0.428, 5.033, 5.464], [6.451, 0.753, 8.208], [9.766, 12.306, 2.07], [6.062, 12.532, 14.029], [9.874, 9.627, 5.063], [10.57, 6.337, 4.672], [2.884, 4.627, 2.705], [10.102, 11.899, 12.171], [13.843, 5.789, 8.838], [3.463, 4.137, 13.49], [10.164, 0.708, 4.248], [4.009, 6.686, 5.296], [9.455, 0.963, 10.939], [13.939, 2.52, 2.878], [13.215, 12.789, 2.889], [9.217, 8.567, 1.76], [11.735, 3.814, 7.236], [10.126, 12.638, 3.966], [5.011, 11.068, 0.83], [5.181, 6.932, 0.562], [2.391, 7.023, 12.062], [6.595, 10.736, 7.327], [6.659, 13.438, 4.373], [12.758, 4.079, 8.985], [13.989, 6.247, 1.715], [4.792, 2.933, 4.834], [4.643, 1.115, 1.649], [10.684, 13.898, 12.078], [13.365, 11.122, 4.105], [2.814, 3.558, 11.699], [2.999, 10.343, 6.472], [11.358, 6.96, 11.098], [13.438, 4.362, 12.179], [13.208, 1.693, 13.984], [6.756, 11.914, 12.161], [11.201, 10.988, 10.689], [2.717, 0.933, 1.176], [8.906, 4.739, 9.342], [8.0, 6.232, 12.773], [13.708, 11.375, 7.67], [6.232, 9.415, 4.045], [2.297, 10.45, 10.023], [5.014, 11.382, 11.19], [4.826, 7.925, 8.759], [0.858, 0.954, 7.817], [6.339, 5.861, 11.692], [2.563, 13.652, 13.59], [12.244, 8.011, 12.657], [8.283, 8.702, 10.25], [3.739, 13.593, 6.306], [6.403, 2.593, 10.952], [7.649, 6.955, 6.732], [2.603, 8.657, 2.523], [9.633, 12.874, 7.665], [2.489, 13.741, 4.742], [2.965, 12.293, 3.444], [13.377, 2.328, 12.047], [2.457, 1.72, 8.861], [8.334, 3.483, 5.675], [0.104, 8.223, 5.263], [13.118, 11.247, 11.333], [11.183, 8.03, 1.748], [5.488, 4.256, 8.065]], "Te": [[4.194, 8.356, 13.041], [3.377, 5.554, 10.357], [0.148, 8.968, 11.581], [10.902, 2.018, 0.681], [5.923, 3.178, 0.813], [12.094, 12.106, 0.936], [0.032, 13.071, 9.218], [10.622, 4.756, 1.236], [1.42, 9.507, 8.121], [1.049, 2.737, 4.869], [7.937, 2.144, 12.734], [8.345, 8.64, 12.7], [10.492, 1.04, 7.897], [1.834, 5.343, 7.609], [10.992, 4.795, 12.045], [1.16, 4.308, 1.168], [11.516, 4.307, 3.808], [10.118, 9.558, 7.48], [2.58, 11.325, 0.104], [3.58, 13.555, 9.887], [4.804, 0.943, 11.783]]}}, "run_times": ["melt and quench on a learned NEP in LAMMPS, and an anneal on PET-MAD-S 1.6, 6 runs (98 to 102 atoms): 1,458 to 1,749 s each on 4 vCPUs (AMD EPYC).", "r²SCAN+rVV10 relaxation in VASP, 6 runs (98 to 102 atoms): 968 to 3,314 s each on 16 vCPUs (AMD EPYC).", "r²SCAN response to a field in VASP, with no result, 3 runs: 81 to 160 s each on 16 vCPUs (AMD EPYC).", "r²SCAN+rVV10 elastic constants in VASP, 6 runs (98 to 102 atoms): 1,219 to 2,164 s each on 16 vCPUs (AMD EPYC).", "HSE06 levels in VASP, 4 runs (98 to 102 atoms): 194 to 1,051 s each on 16 vCPUs (AMD EPYC).", "r²SCAN optical spectrum in VASP, 4 runs (98 to 102 atoms): 483 to 904 s each on 16 vCPUs (AMD EPYC).", "r²SCAN response to a field in VASP (102 atoms): 3,766 s on 16 vCPUs (AMD EPYC).", "r²SCAN+rVV10 force constants in VASP (102 atoms): 771 s on 16 vCPUs (AMD EPYC)."]}